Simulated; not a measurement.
{"formula": "Cs2RbTiF6", "space_group": "P-1", "property": "band gap", "method": {"name": "HSE06, without phonons or spin–orbit coupling", "program": "dft", "known_error": "In our tests on 44 magnetic insulators of 3d metals, HSE06 missed the measured gap, mostly an edge of absorption, by 0.7 eV on average, and was usually too wide."}, "notes": ["Excitations within a partly filled d shell can absorb light far below this gap.", "Coordinates of k are in the reciprocal axes of the conventional cell.", "The remaining notes are on the crystal's structure and ground state.", "r²SCAN+U can choose the wrong magnetic order, or give one to a crystal that really has none.", "A U can give moments to a compound with one d electron that really has none, as it does the metal SrVO₃, and VO₂, whose ions really pair.", "With a U, an order of the d orbitals can distort a crystal far more than it really does."], "caution": "The crystal's structure or ground state is in some doubt; see the notes after the results.", "values": {"band_gap_eV": 3.3, "gap_type": "direct", "valence_top_at": "zone-boundary point k = (0, 0.5, −0.5)", "conduction_bottom_at": "zone-boundary point k = (0, 0.5, −0.5)", "least_direct_gap_eV": 3.3, "sizes_of_the_largest_moments_within_atomic_spheres_μB": {"Ti": 0.71}}, "structure": {"cell": {"a": 6.514, "b": 6.561, "c": 6.57, "alpha": 91.19, "beta": 119.48, "gamma": 119.02}, "sites": [["Cs", "2i", 0.499, 0.7471, 0.2503], ["Rb", "1a", 0, 0, 0], ["Ti", "1g", 0, 0.5, 0.5], ["F", "2i", 0.0083, 0.2976, 0.7261], ["F", "2i", 0.0503, 0.7414, 0.7269], ["F", "2i", 0.428, 0.6923, 0.6877]], "relaxed_in": "r²SCAN+U (U = 1.4 eV on Ti)", "starting_structure": "a calculated one from the Open Quantum Materials Database"}, "ground_state": {"method": "r²SCAN+U", "program": "dft", "energy_above_hull_meV_per_atom": 0, "band_gap_eV": 2.01, "magnetic_order": "ferromagnetic", "kind_of_order_is_decided_in_this_method": false}, "notes_on_the_results": {"notes": ["Both edges belong to the majority spin.", "The remaining notes are on the crystal's structure and ground state.", "The crystal's relaxation began in space group I4/m with 10 atoms in the primitive cell, and didn't keep that symmetry.", "The magnetic order is undecided, since the lowest states are too close to rank with confidence."]}, "run_times": {"this_property": ["HSE06 single point with band energies (10 atoms, 60 k-points, bands at 6 k-points, spin-polarised): 45 s on 16 vCPUs (AMD EPYC)."]}}